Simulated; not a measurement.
{"formula": "CsLiPdF6", "space_group": "P312", "property": "orbital make-up of the electronic states", "method": {"name": "r²SCAN, with Löwdin's projections of the states", "program": "our DFT code", "known_error": "In our tests on 61 crystals, our DFT code and VASP agreed within 0.05 eV on a centre and 1 point on a share nine times in ten, but another choice of orbitals often changes a share by 10 to 60% of itself, and typically moves a centre by 0.1 eV, or by 0.3 for an early metal's d and 0.7 for a metal's p."}, "notes": ["Our DFT code projects the states on free atoms' orbitals, made orthogonal by Löwdin's method, and our own script averages over energy, so counts and shares are approximate.", "A shell's centre is the mean energy of the middle 80% of its filled states, over all its element's atoms, and its marks are the means around their 10% and 90% points. Its count includes its share of the bonds, so a formally empty shell has one too.", "What a shell has below the lowest energy that is counted, as in the 2s bands of N, O and F, is left out, so its count can be short.", "Energies are from the valence-band top, and states are counted down to −12 eV, or −17 for Cs 5p. A shell may have gaps between its marks, so its centre is a mean and needn't be a level. Weight in a distant band can pull a mark far out, and the centre too.", "The shares of the highest filled and the lowest empty state are means over any states that are degenerate with them. Those within 0.3 eV can differ, since a flatter band nearby can outweigh that state.", "The rest of the states lies in shells that aren't named, such as most elements' outer s, or in no orbital, as between the atoms. Most metals' empty p shells aren't projected on, so their neighbours' counts and shares take in part of that weight.", "The empty d shell of Cs isn't projected on, so the other atoms' shares take in part of that weight.", "These states are calculated without spin–orbit coupling, which would split Cs 5p.", "The remaining notes are on the crystal's structure and ground state.", "In our tests on compounds of Rh, Ir, Pd, Pt or Au with oxygen or a halogen, the gap in r²SCAN was typically 30 to 50% narrower than HSE06's, which may itself be too wide."], "values": {"filled_shells": {"Cs 5p": {"electrons_per_atom": 6.0, "centre_eV": -4.88, "lower_mark_eV": -5.5, "upper_mark_eV": -3.4}, "Pd 4d": {"electrons_per_atom": 7.5, "centre_eV": -3.14, "lower_mark_eV": -5.6, "upper_mark_eV": -0.1}, "F 2p": {"electrons_per_atom": 5.6, "centre_eV": -2.43, "lower_mark_eV": -4.8, "upper_mark_eV": -0.8}}, "shares_within_0.3_eV_of_the_valence_band_top_percent": {"F 2p": 53, "Pd 4d": 44, "the rest": 3}, "shares_within_0.3_eV_of_the_conduction_band_bottom_percent": {"Pd 4d": 50, "F 2p": 45, "the rest": 5}, "shares_of_the_highest_filled_state_percent": {"F 2p": 55, "Pd 4d": 42, "the rest": 3}, "shares_of_the_lowest_empty_state_percent": {"Pd 4d": 51, "F 2p": 44, "the rest": 5}}, "structure": {"cell": {"a": 5.223, "c": 6.645}, "sites": [["Cs", "1a", 0, 0, 0], ["Li", "1d", "1/3", "2/3", 0.5], ["Pd", "1f", "2/3", "1/3", 0.5], ["F", "6l", 0.3745, 0.0193, 0.6626]], "relaxed_in": "r²SCAN", "starting_structure": "a calculated one from the Alexandria database"}, "ground_state": {"method": "r²SCAN", "program": "our DFT code", "energy_above_hull_meV_per_atom": 31, "magnetic_order": "none"}, "notes_on_the_results": {"notes": ["The highest energy at which Cs 5p holds most of the states is −4.74 eV, with no empty range between that and the next filled states."]}, "run_times": {"this_property": ["Our DFT code, r²SCAN single point with density of states (9 atoms, 144 k-points, 1,296-point k-mesh for the density of states): 9 s on 16 vCPUs (AMD EPYC)."]}}